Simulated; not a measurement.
{"formula": "Mg30CoCrO32", "space_group": "P4/mmm", "property": "electric field gradients and quadrupole couplings", "method": {"name": "r²SCAN+U (U = 2.3 eV on Co and 1 eV on Cr)", "program": "dft", "known_error": "In our tests on 74 crystals, none a known magnet or with a U, 83 quadrupole couplings lay typically 10% from the measured ones, but small ones can be far off, and in four salts with nearly degenerate d orbitals Fe's Mössbauer splittings were mostly 1.6 to 3 times too large."}, "notes": ["The gradients are for atoms at rest. Vzz is the tensor's principal value of largest size. A coupling is the size of eQVzz/h, for the isotope's tabulated quadrupole moment Q (Stone, IAEA, INDC(NDS)-0833, 2021). A site's number counts its element's sites in the structure's order.", "The gradients are those of the magnetic state, whose order, uneven filling of the orbitals or slight distortion can give a site a gradient or an asymmetry that the structure's symmetry forbids. Where it makes a site's atoms differ, the largest is given. An NQR line leaves out the hyperfine field of that order, which would split it.", "The remaining notes are on the crystal's structure and ground state.", "In our tests on oxides, the gap in r²SCAN with a U missed measured ones by 0.5 eV on average, and was about as often too wide as too narrow.", "r²SCAN+U can choose the wrong magnetic order, or give one to a crystal that really has none."], "caution": "The crystal's structure or ground state is in some doubt; see the notes after the results.", "values": {"sites": {"Mg1": {"Vzz_1e21_V_per_m2": 0.41, "asymmetry": 0.0, "isotope": "25Mg", "quadrupole_coupling_size_MHz": 1.99, "highest_NQR_line_MHz": 0.596}, "Mg2": {"Vzz_1e21_V_per_m2": -0.31, "asymmetry": 0.0, "isotope": "25Mg", "quadrupole_coupling_size_MHz": 1.49, "highest_NQR_line_MHz": 0.447}, "Mg3": {"Vzz_1e21_V_per_m2": 1.41, "asymmetry": 0.36, "isotope": "25Mg", "quadrupole_coupling_size_MHz": 6.78, "highest_NQR_line_MHz": 1.99}, "Mg4": {"Vzz_1e21_V_per_m2": -1.57, "asymmetry": 0.35, "isotope": "25Mg", "quadrupole_coupling_size_MHz": 7.55, "highest_NQR_line_MHz": 2.21}, "Mg5": {"Vzz_1e21_V_per_m2": -0.25, "asymmetry": 0.74, "isotope": "25Mg", "quadrupole_coupling_size_MHz": 1.21, "highest_NQR_line_MHz": 0.334}, "Mg6": {"Vzz_1e21_V_per_m2": -0.193, "asymmetry": 0.56, "isotope": "25Mg", "quadrupole_coupling_size_MHz": 0.931, "highest_NQR_line_MHz": 0.265}, "Mg7": {"Vzz_1e21_V_per_m2": -0.081, "asymmetry": 0.61, "isotope": "25Mg", "quadrupole_coupling_size_MHz": 0.391, "highest_NQR_line_MHz": 0.11}, "Mg8": {"Vzz_1e21_V_per_m2": 0.27, "asymmetry": 0.24, "isotope": "25Mg", "quadrupole_coupling_size_MHz": 1.29, "highest_NQR_line_MHz": 0.383}, "Co": {"Vzz_1e21_V_per_m2": 4.02, "asymmetry": 0.0, "Vzz_axis": "along c (towards a neighbouring O)", "isotope": "59Co", "quadrupole_coupling_size_MHz": 40.8, "highest_NQR_line_MHz": 8.75}, "Cr": {"Vzz_1e21_V_per_m2": -4.58, "asymmetry": 0.0, "isotope": "53Cr", "quadrupole_coupling_size_MHz": 16.6, "highest_NQR_line_MHz": 8.31}, "O1": {"Vzz_1e21_V_per_m2": -0.064, "asymmetry": 0.0, "isotope": "17O", "quadrupole_coupling_size_MHz": 0.04, "highest_NQR_line_MHz": 0.012}, "O2": {"Vzz_1e21_V_per_m2": 4.08, "asymmetry": 0.0, "isotope": "17O", "quadrupole_coupling_size_MHz": 2.52, "highest_NQR_line_MHz": 0.757}, "O3": {"Vzz_1e21_V_per_m2": 0.064, "asymmetry": 0.68, "isotope": "17O", "quadrupole_coupling_size_MHz": 0.039, "highest_NQR_line_MHz": 0.011}, "O4": {"Vzz_1e21_V_per_m2": 0.33, "asymmetry": 0.49, "isotope": "17O", "quadrupole_coupling_size_MHz": 0.207, "highest_NQR_line_MHz": 0.06}, "O5": {"Vzz_1e21_V_per_m2": -0.27, "asymmetry": 0.16, "isotope": "17O", "quadrupole_coupling_size_MHz": 0.164, "highest_NQR_line_MHz": 0.049}, "O6": {"Vzz_1e21_V_per_m2": 0.93, "asymmetry": 0.19, "isotope": "17O", "quadrupole_coupling_size_MHz": 0.574, "highest_NQR_line_MHz": 0.171}, "O7": {"Vzz_1e21_V_per_m2": 3.4, "asymmetry": 0.08, "isotope": "17O", "quadrupole_coupling_size_MHz": 2.1, "highest_NQR_line_MHz": 0.63}, "O8": {"Vzz_1e21_V_per_m2": 0.183, "asymmetry": 0.0, "isotope": "17O", "quadrupole_coupling_size_MHz": 0.113, "highest_NQR_line_MHz": 0.034}}}, "structure": {"cell": {"a": 8.41, "c": 8.424}, "sites": [["Mg", "1a", 0, 0, 0], ["Mg", "1b", 0, 0, 0.5], ["Mg", "2e", 0, 0.5, 0.5], ["Mg", "2f", 0, 0.5, 0], ["Mg", "4j", 0.252, 0.252, 0], ["Mg", "4k", 0.2492, 0.2492, 0.5], ["Mg", "8s", 0.2503, 0, 0.2488], ["Mg", "8t", 0.2511, 0.5, 0.2452], ["Co", "1c", 0.5, 0.5, 0], ["Cr", "1d", 0.5, 0.5, 0.5], ["O", "2g", 0, 0, 0.2514], ["O", "2h", 0.5, 0.5, 0.2657], ["O", "4i", 0, 0.5, 0.2538], ["O", "4l", 0.2488, 0, 0], ["O", "4m", 0.2512, 0, 0.5], ["O", "4n", 0.2391, 0.5, 0], ["O", "4o", 0.2567, 0.5, 0.5], ["O", "8r", 0.2507, 0.2507, 0.2507]], "relaxed_in": "r²SCAN+U (U = 2.3 eV on Co and 1 eV on Cr)", "starting_structure": "a calculated one from the Materials Project"}, "ground_state": {"method": "r²SCAN+U", "program": "dft", "energy_above_hull_meV_per_atom": 25, "magnetic_order": "ferromagnetic", "kind_of_order_is_decided_in_this_method": false}, "notes_on_the_results": {"notes": ["By Löwdin's projections, Co's d orbitals hold 7.95 electrons, and dxy + dx²−y² − (dxz + dyz)/2 − dz² is +0.04, with z along the axis of Vzz. These counts move charge from anions to cations, so they compare only between sites with like neighbours, and to about 0.03 electron. A positive imbalance makes Vzz more positive, but uneven p orbitals, which aren't counted, often outweigh it.", "The remaining notes are on the crystal's structure and ground state.", "The lowest calculated mixture of competing phases rests on the fitted energy of Co, with which that metal's compounds are usually off by 0.1 eV for each of its atoms, and seldom by over 0.3. Alloys and other metal-rich compounds of Co are left out in r²SCAN+U, and one of them might lower the mixture.", "The magnetic order is undecided, since the lowest states are too close to rank with confidence."]}, "run_times": {"this_property": ["r²SCAN+U single point with electric field gradients (64 atoms, 96 k-points, spin-polarised): 45 s on 16 vCPUs (AMD EPYC).", "r²SCAN+U single point (64 atoms, 96 k-points, spin-polarised): 52 s on 16 vCPUs (AMD EPYC).", "Together these used 26 vCPU-minutes."]}}